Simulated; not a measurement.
{"series": "AlN with 8 X on cation sites and 8 Hf on cation sites, in a cell of 48 formula units, stress-free", "what_changes": "the element X", "about": "These values are gathered from the members' own records, and the series may have further members that aren't given here. A pair of members is compared in the methods that have both. The methods disagree on it if two put it in opposite orders, each by more than any stated margin, and it's otherwise too close to tell if one is within that margin. Signs are counted likewise. A percentage is null where the mean size is within the margin. Agreement between methods doesn't show that they're right.", "quantities": [{"quantity": "the rock salt phase's energy over the wurtzite phase's, in meV per formula unit", "methods_and_checks": ["DFT, from structures that the learned potential PET-MAD proposed. Each semilocal functional has its own relaxations, and any other method is a single point on those of r²SCAN+rVV10. Rock salt's cations are always quasi-random. The nearest checks against measurements follow, for r²SCAN+rVV10. The dopant's share past which rock salt is lower than wurtzite, against where it first appears in films: 33% off on 4 values (mark 25%). This missed our marks. It's 49% against 35 to 40% in AlScN, 37% against 58% in ZnMgO, and 19% against 30% in AlCrN."], "members": [{"member": "Mg", "r²SCAN+rVV10": 116.0, "r²SCAN": 161.0, "PBEsol": 45.9, "LDA": 27.7, "HSE06": 121.4}, {"member": "Ca", "r²SCAN+rVV10": 216.4, "r²SCAN": 257.1, "PBEsol": 141.3, "LDA": 123.8, "HSE06": 227.6}, {"member": "Zn", "r²SCAN+rVV10": 247.2, "r²SCAN": 293.8, "PBEsol": 177.4, "LDA": 168.1, "HSE06": 252.9}, {"member": "Be", "r²SCAN+rVV10": 225.0, "r²SCAN": 261.4, "PBEsol": 149.5, "LDA": 138.8, "HSE06": 219.9}, {"member": "Sr", "note": "No value, as the wurtzite phase had 1 of its 24 columns turn over."}], "agreement": {"margin": 2.0, "all methods": {"on_each_member's_sign": {"agree": 4, "disagree": 0}, "on_each_pair's_order": {"agree": 5, "disagree": 1}}, "r²SCAN against r²SCAN+rVV10": {"on_each_member's_sign": {"agree": 4, "disagree": 0}, "on_each_pair's_order": {"agree": 6, "disagree": 0}, "mean_difference": 42.2, "mean_absolute_difference_as_percent_of_the_mean_size": 21.0, "mean_absolute_difference_in_changes_between_members_as_percent_of_their_mean_size": 8.7}, "PBEsol against r²SCAN+rVV10": {"on_each_member's_sign": {"agree": 4, "disagree": 0}, "on_each_pair's_order": {"agree": 6, "disagree": 0}, "mean_difference": -72.6, "mean_absolute_difference_as_percent_of_the_mean_size": 36.1, "mean_absolute_difference_in_changes_between_members_as_percent_of_their_mean_size": 5.5}, "LDA against r²SCAN+rVV10": {"on_each_member's_sign": {"agree": 4, "disagree": 0}, "on_each_pair's_order": {"agree": 6, "disagree": 0}, "mean_difference": -86.5, "mean_absolute_difference_as_percent_of_the_mean_size": 43.0, "mean_absolute_difference_in_changes_between_members_as_percent_of_their_mean_size": 10.6}, "HSE06 against r²SCAN+rVV10": {"on_each_member's_sign": {"agree": 4, "disagree": 0}, "on_each_pair's_order": {"agree": 5, "disagree": 1}, "mean_difference": 4.3, "mean_absolute_difference_as_percent_of_the_mean_size": 3.4, "mean_absolute_difference_in_changes_between_members_as_percent_of_their_mean_size": 12.2}}}, {"quantity": "the wurtzite phase's gap, in eV", "methods_and_checks": ["DFT, from structures that the learned potential PET-MAD proposed. Each semilocal functional has its own relaxations, and any other method is a single point on those of r²SCAN+rVV10. The gap counts a defect's level. The nearest checks against measurements follow. The HSE06 gap, against AlScN, AlBN, AlYN and ZnMgO films: 12% off on 13 values (mark 10%); the changes are 39% off; 7 of 8 go the right way. This missed our marks."], "members": [{"member": "Mg", "r²SCAN+rVV10": 2.66, "r²SCAN": 2.68, "PBEsol": 2.26, "LDA": 2.22, "HSE06": 3.47}, {"member": "Ca", "r²SCAN+rVV10": 2.15, "r²SCAN": 2.18, "PBEsol": 1.79, "LDA": 1.74, "HSE06": 2.94}, {"member": "Zn", "r²SCAN+rVV10": 2.39, "r²SCAN": 2.43, "PBEsol": 2.02, "LDA": 1.98, "HSE06": 3.2}, {"member": "Be", "r²SCAN+rVV10": 2.91, "r²SCAN": 2.94, "PBEsol": 2.46, "LDA": 2.39, "HSE06": 3.68}, {"member": "Sr", "note": "No value, as the wurtzite phase had 1 of its 24 columns turn over."}], "agreement": {"margin": 0.03, "all methods": {"on_each_member's_sign": {"agree": 4, "disagree": 0}, "on_each_pair's_order": {"agree": 6, "disagree": 0}}, "r²SCAN against r²SCAN+rVV10": {"on_each_member's_sign": {"agree": 4, "disagree": 0}, "on_each_pair's_order": {"agree": 6, "disagree": 0}, "mean_difference": 0.03, "mean_absolute_difference_as_percent_of_the_mean_size": 1.2, "mean_absolute_difference_in_changes_between_members_as_percent_of_their_mean_size": 2.4}, "PBEsol against r²SCAN+rVV10": {"on_each_member's_sign": {"agree": 4, "disagree": 0}, "on_each_pair's_order": {"agree": 6, "disagree": 0}, "mean_difference": -0.395, "mean_absolute_difference_as_percent_of_the_mean_size": 15.6, "mean_absolute_difference_in_changes_between_members_as_percent_of_their_mean_size": 11.8}, "LDA against r²SCAN+rVV10": {"on_each_member's_sign": {"agree": 4, "disagree": 0}, "on_each_pair's_order": {"agree": 6, "disagree": 0}, "mean_difference": -0.445, "mean_absolute_difference_as_percent_of_the_mean_size": 17.6, "mean_absolute_difference_in_changes_between_members_as_percent_of_their_mean_size": 14.1}, "HSE06 against r²SCAN+rVV10": {"on_each_member's_sign": {"agree": 4, "disagree": 0}, "on_each_pair's_order": {"agree": 6, "disagree": 0}, "mean_difference": 0.795, "mean_absolute_difference_as_percent_of_the_mean_size": 31.5, "mean_absolute_difference_in_changes_between_members_as_percent_of_their_mean_size": 5.5}}}, {"quantity": "the barrier to uniform reversal by the layered hexagonal structure, in meV per formula unit", "methods_and_checks": ["DFT, from structures that the learned potential PET-MAD proposed. Each semilocal functional has its own relaxations, and any other method is a single point on those of r²SCAN+rVV10. A barrier is its top over the starting state, so it leaves out the larger climb from any lower structure on the way. Barriers have no measured values. The nearest checks against measurements follow, for r²SCAN+rVV10. The steepest slope of a uniform reversal's energy against its polarisation, in stress-free cells, against alloy films' coercive fields: 4.0 times as large on 9 values (mark 50%). This missed our marks. In clamped AlScN it's 6 times. Films switch by nuclei and moving walls. That slope's relative changes, against those of coercive fields: the changes are 39% off; 12 of 14 go the right way. This met our marks."], "members": [{"member": "Mg", "r²SCAN+rVV10": 100.2, "r²SCAN": 109.3, "PBEsol": 75.2, "LDA": 70.7, "HSE06": 99.6}, {"member": "Ca", "r²SCAN+rVV10": 161.3, "r²SCAN": 172.2, "PBEsol": 123.0, "LDA": 116.7, "HSE06": 161.2}, {"member": "Zn", "r²SCAN+rVV10": 162.3, "r²SCAN": 172.4, "PBEsol": 132.0, "LDA": 130.8, "HSE06": 160.0}, {"member": "Be", "r²SCAN+rVV10": 163.1, "r²SCAN": 170.3, "PBEsol": 132.3, "LDA": 132.1, "HSE06": 160.5}, {"member": "Sr", "note": "No value, as the wurtzite phase had 1 of its 24 columns turn over."}], "agreement": {"margin": 2.0, "all methods": {"on_each_member's_sign": {"agree": 4, "disagree": 0}, "on_each_pair's_order": {"agree": 3, "disagree": 0, "too_close_to_tell": 3}}, "r²SCAN against r²SCAN+rVV10": {"on_each_member's_sign": {"agree": 4, "disagree": 0}, "on_each_pair's_order": {"agree": 3, "disagree": 0, "too_close_to_tell": 3}, "mean_difference": 9.32, "mean_absolute_difference_as_percent_of_the_mean_size": 6.4, "mean_absolute_difference_in_changes_between_members_as_percent_of_their_mean_size": 6.4}, "PBEsol against r²SCAN+rVV10": {"on_each_member's_sign": {"agree": 4, "disagree": 0}, "on_each_pair's_order": {"agree": 3, "disagree": 0, "too_close_to_tell": 3}, "mean_difference": -31.1, "mean_absolute_difference_as_percent_of_the_mean_size": 21.2, "mean_absolute_difference_in_changes_between_members_as_percent_of_their_mean_size": 21.3}, "LDA against r²SCAN+rVV10": {"on_each_member's_sign": {"agree": 4, "disagree": 0}, "on_each_pair's_order": {"agree": 3, "disagree": 0, "too_close_to_tell": 3}, "mean_difference": -34.2, "mean_absolute_difference_as_percent_of_the_mean_size": 23.3, "mean_absolute_difference_in_changes_between_members_as_percent_of_their_mean_size": 24.1}, "HSE06 against r²SCAN+rVV10": {"on_each_member's_sign": {"agree": 4, "disagree": 0}, "on_each_pair's_order": {"agree": 3, "disagree": 0, "too_close_to_tell": 3}, "mean_difference": -1.4, "mean_absolute_difference_as_percent_of_the_mean_size": 1.0, "mean_absolute_difference_in_changes_between_members_as_percent_of_their_mean_size": 4.8}}}, {"quantity": "the barrier on the lowest free path found, in meV per formula unit", "methods_and_checks": ["DFT, from structures that the learned potential PET-MAD proposed. Each semilocal functional has its own relaxations, and any other method is a single point on those of r²SCAN+rVV10. A barrier is its top over the starting state, so it leaves out the larger climb from any lower structure on the way. On a free path the rows of atoms needn't reverse in step, so its barrier depends on the cell's size. The main method is r²SCAN+rVV10. The other methods have only the saddle that is highest in the main one. Barriers have no measured values. The nearest checks against measurements follow, for r²SCAN+rVV10. The steepest slope of a uniform reversal's energy against its polarisation, in stress-free cells, against alloy films' coercive fields: 4.0 times as large on 9 values (mark 50%). This missed our marks. In clamped AlScN it's 6 times. Films switch by nuclei and moving walls. That slope's relative changes, against those of coercive fields: the changes are 39% off; 12 of 14 go the right way. This met our marks."], "members": [{"member": "Mg", "r²SCAN+rVV10": 62.7, "r²SCAN": 60.8, "PBEsol": 60.6, "LDA": 62.0, "HSE06": 58.9}, {"member": "Ca", "r²SCAN+rVV10": 39.5, "r²SCAN": 36.7, "PBEsol": 39.0, "LDA": 41.3, "HSE06": 34.6}, {"member": "Zn", "r²SCAN+rVV10": 73.7, "r²SCAN": 69.9, "PBEsol": 70.8, "LDA": 74.2, "HSE06": 67.6}, {"member": "Be", "r²SCAN+rVV10": 41.7, "r²SCAN": 39.0, "PBEsol": 41.6, "LDA": 43.7, "HSE06": 37.3}, {"member": "Sr", "note": "No value, as the wurtzite phase had 1 of its 24 columns turn over."}], "agreement": {"margin": 2.0, "all methods": {"on_each_member's_sign": {"agree": 4, "disagree": 0}, "on_each_pair's_order": {"agree": 6, "disagree": 0}}, "r²SCAN against r²SCAN+rVV10": {"on_each_member's_sign": {"agree": 4, "disagree": 0}, "on_each_pair's_order": {"agree": 6, "disagree": 0}, "mean_difference": -2.8, "mean_absolute_difference_as_percent_of_the_mean_size": 5.1, "mean_absolute_difference_in_changes_between_members_as_percent_of_their_mean_size": 4.7}, "PBEsol against r²SCAN+rVV10": {"on_each_member's_sign": {"agree": 4, "disagree": 0}, "on_each_pair's_order": {"agree": 6, "disagree": 0}, "mean_difference": -1.4, "mean_absolute_difference_as_percent_of_the_mean_size": 2.6, "mean_absolute_difference_in_changes_between_members_as_percent_of_their_mean_size": 8.1}, "LDA against r²SCAN+rVV10": {"on_each_member's_sign": {"agree": 4, "disagree": 0}, "on_each_pair's_order": {"agree": 6, "disagree": 0}, "mean_difference": 0.9, "mean_absolute_difference_as_percent_of_the_mean_size": 2.3, "mean_absolute_difference_in_changes_between_members_as_percent_of_their_mean_size": 7.6}, "HSE06 against r²SCAN+rVV10": {"on_each_member's_sign": {"agree": 4, "disagree": 0}, "on_each_pair's_order": {"agree": 6, "disagree": 0}, "mean_difference": -4.8, "mean_absolute_difference_as_percent_of_the_mean_size": 8.8, "mean_absolute_difference_in_changes_between_members_as_percent_of_their_mean_size": 6.0}}}, {"quantity": "the polarisation that reverses by the layered hexagonal structure, in μC/cm²", "methods_and_checks": ["DFT, from structures that the learned potential PET-MAD proposed. Each semilocal functional has its own relaxations, and any other method is a single point on those of r²SCAN+rVV10. The nearest checks against measurements follow, for r²SCAN+rVV10. The polarisation, against the remanent one of AlScN, AlBN, AlYN, AlGdN, GaScN and ZnMgO films: 7% off on 15 values (mark 10%); the changes are 37% off; 6 of 6 go the right way. This met our marks."], "members": [{"member": "Mg", "r²SCAN+rVV10": 116.4, "r²SCAN": 116.7, "PBEsol": 115.2, "LDA": 116.3}, {"member": "Ca", "r²SCAN+rVV10": 112.2, "r²SCAN": 112.3, "PBEsol": 111.1, "LDA": 112.1}, {"member": "Zn", "r²SCAN+rVV10": 120.5, "r²SCAN": 120.6, "PBEsol": 119.7, "LDA": 121.2}, {"member": "Be", "r²SCAN+rVV10": 119.5, "r²SCAN": 119.7, "PBEsol": 117.8, "LDA": 119.2}, {"member": "Sr", "note": "No value, as the wurtzite phase had 1 of its 24 columns turn over."}], "agreement": {"margin": 0.3, "all methods": {"on_each_member's_sign": {"agree": 4, "disagree": 0}, "on_each_pair's_order": {"agree": 6, "disagree": 0}}, "r²SCAN against r²SCAN+rVV10": {"on_each_member's_sign": {"agree": 4, "disagree": 0}, "on_each_pair's_order": {"agree": 6, "disagree": 0}, "mean_difference": 0.175, "mean_absolute_difference_as_percent_of_the_mean_size": 0.1, "mean_absolute_difference_in_changes_between_members_as_percent_of_their_mean_size": 2.5}, "PBEsol against r²SCAN+rVV10": {"on_each_member's_sign": {"agree": 4, "disagree": 0}, "on_each_pair's_order": {"agree": 6, "disagree": 0}, "mean_difference": -1.2, "mean_absolute_difference_as_percent_of_the_mean_size": 1.0, "mean_absolute_difference_in_changes_between_members_as_percent_of_their_mean_size": 10.0}, "LDA against r²SCAN+rVV10": {"on_each_member's_sign": {"agree": 4, "disagree": 0}, "on_each_pair's_order": {"agree": 6, "disagree": 0}, "mean_difference": 0.05, "mean_absolute_difference_as_percent_of_the_mean_size": 0.3, "mean_absolute_difference_in_changes_between_members_as_percent_of_their_mean_size": 10.7}}}]}